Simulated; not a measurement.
{"material": "YNi2P2", "space_group": "I4/mmm (139)", "method": "Plane-wave PAW DFT in our DFT code, on a perfect, fully ordered crystal, which may really be disordered, or stable only at another pressure or temperature. The main method, r²SCAN, relaxed it at 0 K within its space group, and searched its primitive cell for a lower electronic or magnetic state. Its Fermi surface is in r²SCAN, PBEsol, LAK (the meta-GGA of Lebeda, Aschebrock and Kümmel), HSE06 and r²SCAN with spin–orbit coupling, all from that structure and any moments, with no further search. Spin–orbit coupling is left out unless it's named. The interpolated bands were cut into sheets at a row of energies, for a thermal mean at 295 K, and Chambers's formula was summed over the electrons' semiclassical orbits on them, without magnetic breakdown. Except in any section on phonons, the scattering isn't calculated. Every state is assumed to have either the same mean free path λ or the same relaxation time, whose size then cancels from the weak-field Hall coefficient.", "definitions": "The Hall tensor R is that of E = (R B) × J, and is negative for electrons. Its mean is a third of its trace. The Hall density is 1/|eR|, from that mean, and counts the carriers only for a single round pocket. ρλ is the resistivity times an equal path, and its mean is that of the mean conductivity. The Hall mobility is the size of the mean R over the mean resistivity, so in an anisotropic metal it mixes directions. It's left out where the anisotropy is extreme, or puts it above the mobility for every choice of axes. The ballistic conductance is per area of the named plane. x lies along a, y in the plane of a and b, and z at right angles to both.", "tests": "Our tests, as shares of a Hall tensor's largest component (or of 0.5e-10 m³/C, if that is more), for assumed scattering: in the main method, finer meshes and sheets moved about 4,000 metals' tensors at 0 K by a median 0.3%, about one in 100 by over 10%, and the worst by 56%. Our own sum over the triangles stands in for the orbits where the usual sheets failed, where ρλ differs over tenfold between directions, or where the tensors at 0 and 295 K lie very far apart. In PBEsol, VASP with BoltzTraP2 repeated 131 cells of up to 8 atoms within a median 2.5% for equal paths and 5% for equal times, though a tenth were over about 20% off, and the worst 73%. The finer settings moved the mean transverse magnetoresistance at 100 T nm by a median 0.3% of itself and up to 20%, where it's over 0.001%. HSE06's k-mesh is twice as coarse as the others', and neither it nor the phonons' meshes were tested.", "lab_check": "Our Hall coefficients missed their lab check, which was fixed beforehand for equal paths. In 15 nonmagnetic compounds at room temperature, two of them silicides and none an aluminide, the main method's differed from the measured ones by a median 59%, with one sign wrong, and 5 of 14 elements' signs were wrong too. For equal times the compounds' differed by 57%, with no sign wrong. With the phonons' own scattering they differed by 39%, with no sign wrong, in the 14 that gave a value. Most of the measurements are of films or were read off figures, and three doubtful ones were left out. Other studies of three of our worst misses, which we looked for only afterwards, differ from those used by up to tenfold and lie nearer to ours, so these figures may overstate our errors up to twofold.", "series": ["Crystals in I4/mmm with 2 Ni, 2 P and 1 X in the primitive cell: Hall coefficients", "Crystals in I4/mmm with 2 Ni, 1 Y and 2 X in the primitive cell: Hall coefficients"], "doubts": ["Some of these results are doubtful; see the notes after them."], "with_the_phonons'_scattering": "Its phonons weren't calculated, so its stability is unchecked too.", "Hall_coefficient_at_295_K_for_assumed_scattering_1e-10_m3_C": {"r²SCAN": {"equal_mean_free_paths": {"field along a": 2.73, "field along c": 3.35, "mean": 2.94}, "equal_relaxation_times": {"field along a": 1.12, "field along c": 1.75, "mean": 1.33}}, "PBEsol": {"equal_mean_free_paths": {"field along a": 2.67, "field along c": 3.31, "mean": 2.88}, "equal_relaxation_times": {"field along a": 1.09, "field along c": 1.83, "mean": 1.34}}, "LAK": {"equal_mean_free_paths": {"field along a": 2.7, "field along c": 3.33, "mean": 2.91}, "equal_relaxation_times": {"field along a": 1.16, "field along c": 1.72, "mean": 1.34}}, "HSE06": {"equal_mean_free_paths": {"field along a": 2.66, "field along c": 2.99, "mean": 2.77}, "equal_relaxation_times": {"field along a": 1.27, "field along c": 1.47, "mean": 1.34}}, "r²SCAN with spin–orbit coupling": {"equal_mean_free_paths": {"field along a": 2.72, "field along c": 3.35, "mean": 2.93}, "equal_relaxation_times": {"field along a": 1.12, "field along c": 1.77, "mean": 1.34}}}, "its_mean_for_equal_paths": {"sign": "All 5 methods with a value have it positive, though they share that assumption.", "range_across_methods_1e-10_m3_C": 0.17, "as_percent_of_their_mean_size": 5.9}, "from_that_mean": {"r²SCAN": {"sign": "as of holes", "Hall_density_1e22_per_cm3": 2.12, "Hall_density_per_atom": 0.296, "Hall_mobility_for_each_nm_of_path_cm2_V_s": 1.88}, "PBEsol": {"sign": "as of holes", "Hall_density_1e22_per_cm3": 2.16, "Hall_density_per_atom": 0.301, "Hall_mobility_for_each_nm_of_path_cm2_V_s": 1.91}, "LAK": {"sign": "as of holes", "Hall_density_1e22_per_cm3": 2.15, "Hall_density_per_atom": 0.299, "Hall_mobility_for_each_nm_of_path_cm2_V_s": 1.85}, "HSE06": {"sign": "as of holes", "Hall_density_1e22_per_cm3": 2.25, "Hall_density_per_atom": 0.314, "Hall_mobility_for_each_nm_of_path_cm2_V_s": 1.73}, "r²SCAN with spin–orbit coupling": {"sign": "as of holes", "Hall_density_1e22_per_cm3": 2.13, "Hall_density_per_atom": 0.296, "Hall_mobility_for_each_nm_of_path_cm2_V_s": 1.87}}, "by_band_in_r²SCAN_for_equal_paths": {"about": "The bands near the Fermi level, upwards in energy, but for those with next to no part. Two that a screw axis sticks together on a face of the zone count as one.", "bands": [{"percent_of_the_conductivity": 32.1, "part_of_the_mean_Hall_coefficient_1e-10_m3_C": 2.52}, {"percent_of_the_conductivity": 67.9, "part_of_the_mean_Hall_coefficient_1e-10_m3_C": 0.414}]}, "magnetoresistance": {"about": "The rise of the resistivity in a field, in % and to no finer than 0.001, for equal paths. It depends only on the field times the path. A mean is over fields and currents along x, y and z. These values have no lab check.", "transverse_mean": {"r²SCAN": {"100 T nm": 0.62, "1000 T nm": 17.0}, "PBEsol": {"100 T nm": 0.67, "1000 T nm": 19.0}, "LAK": {"100 T nm": 0.59, "1000 T nm": 17.0}, "HSE06": {"100 T nm": 0.52, "1000 T nm": 16.0}, "r²SCAN with spin–orbit coupling": {"100 T nm": 0.61, "1000 T nm": 17.0}}, "longitudinal_mean": {"r²SCAN": {"100 T nm": 0.47, "1000 T nm": 13.0}, "PBEsol": {"100 T nm": 0.52, "1000 T nm": 15.0}, "LAK": {"100 T nm": 0.45, "1000 T nm": 13.0}, "HSE06": {"100 T nm": 0.4, "1000 T nm": 11.0}, "r²SCAN with spin–orbit coupling": {"100 T nm": 0.47, "1000 T nm": 13.0}}, "in_r²SCAN_at_100_T_nm": {"field along x": {"current along x": 0.43, "current along y": 0.55, "current along z": 0.92}, "field along y": {"current along x": 0.55, "current along y": 0.43, "current along z": 0.92}, "field along z": {"current along x": 0.38, "current along y": 0.38, "current along z": 0.55}}}, "Fermi_surface": {"r²SCAN": {"rho_lambda_1e-16_ohm_m2": {"along a": 17.5, "along c": 12.9, "mean": 15.6}, "mean_speed_1e5_m_s": 5.72, "ballistic_conductance_1e15_S_m2": {"(001)": 0.514, "(100)": 0.446, "(110)": 0.439, "(101)": 0.469, "(111)": 0.453}}, "PBEsol": {"rho_lambda_1e-16_ohm_m2": {"along a": 16.9, "along c": 12.5, "mean": 15.1}, "mean_speed_1e5_m_s": 5.5, "ballistic_conductance_1e15_S_m2": {"(001)": 0.533, "(100)": 0.46, "(110)": 0.456, "(101)": 0.484, "(111)": 0.469}}, "LAK": {"rho_lambda_1e-16_ohm_m2": {"along a": 17.6, "along c": 13.0, "mean": 15.7}, "mean_speed_1e5_m_s": 5.67, "ballistic_conductance_1e15_S_m2": {"(001)": 0.511, "(100)": 0.443, "(110)": 0.434, "(101)": 0.467, "(111)": 0.449}}, "HSE06": {"rho_lambda_1e-16_ohm_m2": {"along a": 17.8, "along c": 13.4, "mean": 16.0}, "mean_speed_1e5_m_s": 7.48, "ballistic_conductance_1e15_S_m2": {"(001)": 0.497, "(100)": 0.439, "(110)": 0.425, "(101)": 0.461, "(111)": 0.441}}, "r²SCAN with spin–orbit coupling": {"rho_lambda_1e-16_ohm_m2": {"along a": 17.5, "along c": 12.9, "mean": 15.7}, "mean_speed_1e5_m_s": 5.69, "ballistic_conductance_1e15_S_m2": {"(001)": 0.513, "(100)": 0.445, "(110)": 0.438, "(101)": 0.469, "(111)": 0.452}}}, "at_0_K": {"Hall_coefficient_1e-10_m3_C": {"r²SCAN": {"equal_mean_free_paths": {"field along a": 3.14, "field along c": 3.87, "mean": 3.38}, "equal_relaxation_times": {"field along a": 1.08, "field along c": 1.74, "mean": 1.3}}}, "largest_change_of_a_component_with_finer_meshes_and_sheets_in_r²SCAN": {"equal_mean_free_paths": {"1e-10_m3_C": 0.009, "percent_of_the_largest_component": 0.2}, "equal_relaxation_times": {"1e-10_m3_C": 0.002, "percent_of_the_largest_component": 0.1}}}, "copper_calculated_likewise": {"Hall_coefficient_at_295_K_1e-10_m3_C": {"with_the_phonons'_scattering": {"r²SCAN": -0.399, "PBEsol": -0.389, "RPBE": -0.477}, "equal_mean_free_paths": {"r²SCAN": -0.357, "PBEsol": -0.358, "LAK": -0.35, "HSE06": -0.375}, "equal_relaxation_times": {"r²SCAN": -0.452, "PBEsol": -0.453, "LAK": -0.444, "HSE06": -0.472}}, "transverse_magnetoresistance_at_100_T_nm_percent": {"r²SCAN": 0.027, "PBEsol": 0.027, "LAK": 0.027, "HSE06": 0.028}}, "structure_in_r²SCAN": {"conventional_cell": {"lengths_A": [3.8627, 3.8627, 9.3329], "angles_deg": [90.0, 90.0, 90.0]}, "primitive_vectors_A": [[-1.9313, 1.9313, 4.6664], [1.9313, -1.9313, 4.6664], [1.9313, 1.9313, -4.6664]], "fractional_sites": [["Y", 0.0, 0.0, 0.0], ["Ni", 0.75, 0.25, 0.5], ["Ni", 0.25, 0.75, 0.5], ["P", 0.3756, 0.3756, 0.0], ["P", 0.6244, 0.6244, 0.0]]}, "notes_on_the_results": {"doubts": ["In HSE06 the program warned of a possible lower state, with a gap or unpaired spins, though true metals can get that warning too. None was searched for."]}, "run_times": ["r²SCAN relaxation of the crystal, with a search for lower electronic states, in our DFT code (5 atoms): 619 s on 32 vCPUs (Intel Xeon).", "r²SCAN Fermi sheets at 295 K, with their orbits in a magnetic field, in our DFT code (5 atoms): 68 s on 16 vCPUs (Intel Xeon).", "r²SCAN Fermi sheets at 0 K, with their orbits in a magnetic field, in our DFT code, 2 runs (5 atoms): 36 to 48 s each on 16 vCPUs (AMD EPYC, Intel Xeon).", "PBEsol Fermi sheets at 295 K, with their orbits in a magnetic field, in our DFT code (5 atoms): 58 s on 16 vCPUs (Intel Xeon).", "LAK Fermi sheets at 295 K, with their orbits in a magnetic field, in our DFT code (5 atoms): 84 s on 16 vCPUs (Intel Xeon).", "HSE06 Fermi sheets at 295 K, with their orbits in a magnetic field, in our DFT code (5 atoms): 51 s on 16 vCPUs (AMD EPYC).", "r²SCAN with spin–orbit coupling Fermi sheets at 295 K, with their orbits in a magnetic field, in our DFT code (5 atoms): 69 s on 16 vCPUs (AMD EPYC)."]}